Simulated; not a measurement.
{"formula": "Y2OS2", "space_group": "P2_1/c", "property": "point defect", "of": {"defect": "Y vacancy", "site": ["Y", "4e", 0.0757, 0.1444, 0.3217]}, "method": {"name": "r²SCAN supercell at one k-point, searched from several starting structures in PBEsol, corrected for its size, and set against HSE06's band edges", "program": "VASP 6.6.1, with our DFT code for the band edges and the permittivity, and pydefect 0.10.1 for the correction", "known_error": "This sort of defect wasn't checked systematically, but donors' levels deeper than 0.1 eV were 0.4 eV from measured ones on average, and anion vacancies' 0.6 eV, and localised holes were up to 0.8 eV too deep; formation energies were 0.5 eV off for Schottky and Frenkel pairs, nearly all in halides, and a like calculation of neutral oxygen vacancies was 0.8 eV off."}, "notes": ["The remaining notes are on the crystal's structure and ground state.", "The gap in r²SCAN is typically 20 to 30% too narrow, by our tests."], "caution": "Some of these results are doubtful; see the notes after them.", "values": {"host_band_gap_eV": 3.58, "stable_charges": [3, 1, -2, -3], "further_charges_may_be_stable": true, "transition_levels": [{"charges": "+3/+1", "above_valence_band_eV": 0.47, "below_conduction_band_eV": 3.11}, {"charges": "+1/-2", "above_valence_band_eV": 0.93, "below_conduction_band_eV": 2.65}, {"charges": "-2/-3", "above_valence_band_eV": 1.09, "below_conduction_band_eV": 2.49, "kind": "hole localised at the defect"}], "formation_energy_with_fermi_level_at_valence_band_top_eV": {"+3": 2.36, "+1": 3.3, "-1": 5.46, "-2": 6.07, "-3": 7.16}, "formation_energy_with_fermi_level_in_mid_gap_eV": 1.79, "growth_for_these_energies": {"favours_the_defect": "most", "chemical_potentials_from_elements_at_0_K_eV": {"Y": -6.02}, "in_equilibrium_with": ["the phases into which the crystal would decompose, in its place", "elemental S", "solid Y₂S₃ (structure by analogy)"]}, "opposite_growth": {"chemical_potentials_from_elements_at_0_K_eV": {"Y": -1.98}, "in_equilibrium_with": ["the phases into which the crystal would decompose, in its place", "solid Y₂S₃ (structure by analogy)", "solid Y₃S₄ (structure by analogy)"], "adds_to_formation_energy_eV": 4.04}, "unpaired_electrons": {"+3": 0, "+1": 0, "-2": 1, "-3": 0}, "capture_of_a_carrier": {"charge_before": -2, "captures": "electron", "zero_phonon_line_eV": 2.49, "relaxation_energy_eV": 0.66, "mean_phonon_energy_meV": 30, "huang_rhys_factor": 21.8, "classical_barrier_to_nonradiative_capture_eV": 1.28, "emission_peak_if_radiative_eV": 1.83, "emission_width_at_300_K_eV": 0.46}}, "structure": {"cell": {"a": 8.282, "b": 6.89, "c": 6.866, "beta": 99.48}, "sites": [["Y", "4e", 0.0757, 0.1444, 0.3217], ["Y", "4e", 0.3612, 0.5541, 0.2497], ["O", "4e", 0.1166, 0.0872, 0.6494], ["S", "4e", 0.1801, 0.6335, 0.5758], ["S", "4e", 0.4241, 0.2234, 0.4694]], "relaxed_in": "r²SCAN", "starting_structure": "a measured one from the Crystallography Open Database"}, "ground_state": {"method": "r²SCAN", "program": "our DFT code", "energy_above_hull_meV_per_atom": 11, "magnetic_order": "none"}, "notes_on_the_results": {"notes": ["Charges from +3 to −3 were calculated, in a supercell of 60 atoms whose images lie 9.7 Å apart. There, at one mean-value k-point, away from Γ, VASP relaxed 57 defect structures with PBEsol, and then, with r²SCAN, the best at each charge that the defect held. A relaxation stops, often at its first step in the second functional, once it is predicted to gain under 4 meV more in the first or 8 meV in the second, and that gain is counted. One that runs out of steps may have up to 50 meV left. The size correction (after Kumagai and Oba) uses a static permittivity of 15.8 to 17.3 by axis. Of two sites it is on the one that is lowest at a charge of −3, by 0.05 eV in PBEsol. Its other charges were started only there, and on another site its levels may differ.", "Aligned by the mean electrostatic potential, HSE06's valence-band top lies 0.43 eV below r²SCAN's, and its conduction-band bottom 0.19 eV above r²SCAN's, whose gap is 2.97 eV with the supercell's settings. Unless it is said below, a deep level stays put while those edges move, so its depth changes by that edge's shift.", "The level (+3/+1) is where those two charges cross, but the charge +2 may be stable between them, since its electron might trap itself in so polar a crystal, and no distortion that would trap it was calculated. The charge of +1 may not be stable at all, since the state at a charge of +2 may lie lower. The level (+1/−2) is where those two charges cross, but the charge 0 may be stable between them, since its hole might trap itself in so polar a crystal, and no distortion that would trap it was calculated. The charge of +1 may not be stable at all, since the state at a charge of 0 may lie lower. At the level (−2/−3) the hole is localised on a pair of S that were 3.56 Å apart. Its energy is taken from the orbital that it empties, in the distorted cell with that orbital filled, since r²SCAN would spread it out, and moves with the valence-band top from r²SCAN to HSE06.", "At a charge of −3, its 3 nearest O (at first 2.25 to 2.29 Å away) move about 0.25 Å outwards. At a charge of +1, one S atom nearby moves 2.3 Å, into the empty site, and then has 1 O at 1.68 Å and 1 S at 2.11 Å. At a charge of +3, one S atom nearby moves 3.0 Å, into the empty site, and then has 1 O at 1.58 Å and 2 S at 2.11 Å. At a charge of −2 the defect has the localised hole. It is shared by two S, which close from 3.56 to 3.21 Å and hold 47% and 23% of its orbital.", "At a charge of −1 it or the atoms near it can rearrange, but the best such structure that was found misses being stable by 0.31 eV where it comes nearest: one S atom nearby moves 1.1 Å towards the site, and then has 1 S at 2.11 Å, while one other S atom moves 0.8 Å.", "These energies put the crystal 11 meV per atom above its competing phases of other formulas, which is within the functional's error, so it is taken as level with them, which narrows the chemical potentials' range or fixes them.", "At a charge of −2 the defect can capture an electron from the conduction-band bottom, which frees 2.49 eV. The atoms then move, by 3.2 amu^½ Å in mass-weighted distance, and give 0.66 eV to phonons, so the emission peaks at 1.83 eV. Of that relaxation, 0.19 eV is the correction for the cell's size, mostly for the ions' polarisation beyond it. The motion and its forces are only those within the cell. By the forces that set off that motion, the phonons' mean energy is 30 meV, and so the Huang–Rhys factor is 22. That makes the band 0.33 eV wide at half its height in the cold, and 0.46 eV at 300 K. The two states' parabolas cross 1.3 eV up, which is the classical barrier to capture without light. Any error in HSE06's gap passes into these energies. Stiff modes rule the phonons' mean energy, so the Huang–Rhys factor is a lower bound. In our tests in GaN, this method's emission peaks were 0.15 to 0.9 eV too low.", "At a charge of +3 and +1 at least one starting structure didn't settle, or rearranged the whole cell, and is left out. At a charge of −1 or above, the vacancy's holes can bond the anions around it in many ways. So further starting structures brought those anions together, or moved one towards the empty site. The most promising new structures, if any, were also relaxed in r²SCAN, and count where it finds them clearly lower. A still lower one isn't ruled out.", "These further numbers aren't settled. States at a charge of +2 and 0 aren't counted, since this method can't put a further, loosely held hole on the same footing as the trapped first one. If they are counted, then by r²SCAN's own states, at +3, +2, +1, 0, −1, −2 and −3, without the trapped one, the metastable (+3/+2) lies 0.60 eV above the valence-band top, the metastable (0/−1) lies 0.85 eV above the valence-band top and (+1/−3) lies 0.97 eV above the valence-band top.", "O₂ is taken as no richer than at 1000 K and 1 bar, and all else is at 0 K. With the Fermi level less than 1.19 eV below the conduction-band bottom its energy is below zero, so it would form until it had pushed the Fermi level back.", "The size correction reaches 1.5 eV, so the energy at a charge of −3 is less sure. At a charge of +3 it has in effect become S on Y's site beside a vacancy of S. No barrier to that change was calculated, so a plain vacancy may persist, with other levels. Only the nearest neighbours are listed, so longer bonds may be left out. HSE06 often makes so wide a gap too narrow, by a few tenths of an eV or, in the widest, by over 2 eV, so levels may lie further from one edge or both than is given, and one just inside the true gap may be missed. The edges' error also passes into the formation energies of charged states, and of those with a shallow or localised carrier."]}, "run_times": {"this_property": ["Our DFT code, r²SCAN single point (20 atoms, 24 k-points): 11 s on 4 vCPUs (AMD EPYC).", "Our DFT code, HSE06 single point with band energies (20 atoms, 24 k-points, bands at 1 k-point): 1.8 min on 16 vCPUs (AMD EPYC).", "Our DFT code, r²SCAN single point with band energies (20 atoms, 54 k-points, bands at 4 k-points): 18 s on 4 vCPUs (AMD EPYC).", "Our DFT code, r²SCAN DFPT Γ-point phonons, permittivity and Born charges with their ground state (20 atoms, 24 k-points, further k-points of its own for the field's response): 55 s on 16 vCPUs (AMD EPYC).", "pydefect, finite-size charge corrections, 70 runs: 2 to 6 s each on 4 vCPUs, summing to 3.0 min.", "Its runs, timed or not, include those on the perfect crystal, and any on an element, but not those behind its hull of competing phases."]}}